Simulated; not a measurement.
{"formula": "AuTe2F", "space_group": "Cm", "property": "surface energy and work function", "of": {"face": "(0 0 1)", "terminations": ["Te, with F at 1.14 Å beneath it as cut", "Te, with Au at 1.61 Å beneath it as cut"]}, "method": {"name": "r²SCAN+rVV10 on a slab", "program": "dft", "known_error": "In our r²SCAN tests, work functions were 0.2 eV too low on average and up to 0.7 (37 faces of 16 crystals), and five elements' mean surface energies within 21% of measurement; compounds' are untested."}, "notes": ["The surface stress is rough: in our test on one face of a metal, it went from 0.8 to 1.9 N/m with the mesh and the thickness.", "Layers, chains or molecules can stay where the learned potential left them, with forces under the limit, so the outer atoms' moves are unsure.", "The cut breaks 4.6 Te–Te (2.97 Å) bonds per nm², for the two new faces together.", "The slab's two sides differ, so its energy and stress are their means, and any pair of numbers is in the order of the terminations.", "The slab is bare and stoichiometric. A learned potential (PET-OMat) chose its cut and starting positions, from which r²SCAN+rVV10 relaxed it, with its middle held. A reconstruction may have been missed, and no other thickness was tried.", "The values leave out spin–orbit coupling."], "caution": "Some of these results are doubtful; see the notes after them.", "values": {"mean_surface_energy_J_per_m2": 0.72, "work_function_eV": [4.43, 5.61], "mean_tensile_surface_stress_averaged_over_directions_N_per_m": 0.1, "outer_atoms_move_out_from_slab_middle_A": [{"Te": -0.12}, {"Te": 0.03}]}, "structure": {"cell": {"a": 10.976, "b": 3.994, "c": 4.589, "beta": 103.56}, "sites": [["Au", "2a", 0, 0, 0], ["Te", "2a", 0.3876, 0, 0.6532], ["Te", "2a", 0.6019, 0, 0.3617], ["F", "2a", 0.2529, 0, 0.9083]], "relaxed_in": "r²SCAN+rVV10", "starting_structure": "a calculated one from the Open Quantum Materials Database", "slab": {"atoms": 16, "thickness_A": 17.8, "surface_cell": {"a": 3.99, "b": 5.84, "gamma": 70.0}}}, "ground_state": {"method": "r²SCAN+rVV10", "program": "dft", "energy_above_hull_meV_per_atom": 85, "magnetic_order": "none"}, "notes_on_the_results": {"notes": ["Relaxing moves F atoms by up to 1.4 Å, so the values are of a face that has rearranged, and may no longer end as it was cut.", "The remaining notes are on the crystal's structure and ground state.", "The ground state's bands, in r²SCAN+rVV10, touch or overlap only slightly, and that functional can close a real gap."]}, "run_times": {"this_property": ["The learned potential PET-OMat, first guess at the structure, which DFT may not use (4 atoms): 9 s on 4 vCPUs (AMD EPYC).", "The learned potential PET-OMat, screening and relaxations of candidate slabs, 3 runs (at most 112 atoms): from 40 s (1 face) to 2.9 min (13 faces) on 16 vCPUs (AMD EPYC), summing to 4.7 min.", "r²SCAN+rVV10 relaxation in a fixed cell, 4 runs (cell with vacuum): from 40 s (12 atoms, 80 k-points, 6 steps) to 5.0 min (32 atoms, 30 k-points, 11 steps) on 16 vCPUs, summing to 8.1 min.", "r²SCAN+rVV10 single point, 8 runs: from 29 s (12 atoms, 168 k-points, cell with vacuum) to 2.0 min (32 atoms, 63 k-points, cell with vacuum) on 16 vCPUs (Intel Xeon), summing to 7.8 min.", "Together these used 5.5 vCPU-hours.", "These runs were for 4 cuts of its faces together."]}}